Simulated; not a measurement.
{"formula": "TiMnCo2Ir2In2", "space_group": "P-4m2", "property": "magnetocrystalline anisotropy and orbital moments", "method": {"name": "r²SCAN with spin–orbit coupling, in the projected form, by second variation, summed by tetrahedra, without the spins' canting", "program": "dft", "known_error": "On 20 ferromagnetic metals in our tests, given their measured structures and orders, it had the measured easy direction for 16 and the anisotropy constant within a factor of two for 10, but another order can reverse its sign. r²SCAN has no unique form for spins that can tilt. On 60 random magnets with small cells, in the DFT code but with smearing, older PAW data and coarser k-meshes, the spin–orbit part in its multicollinear form, which we trust less, differed from the projected form's by a median of 21%, and had the other sign for 6."}, "notes": ["The anisotropy field is 2K/M, the magnetic hardness is √(K/μ₀M²), and the bound on the energy product is for a coercivity as large as that field.", "With so heavy an element, second variation can be a third off a self-consistent result.", "The anisotropy is for 0 K, and includes the dipolar energy. We haven't tested the orbital moments against measurements.", "An element's sites are numbered as they come in the structure.", "The remaining notes are on the crystal's structure and ground state.", "r²SCAN puts the magnetic metals Cr, Fe and Co too low in energy beside many of their compounds, so one that has been made can seem unstable, most of all where that element is among its competing phases.", "r²SCAN can give a metal moments that are too large, or that the real one lacks, and can choose the wrong order."], "structure": {"cell": {"a": 4.348, "c": 6.287}, "sites": [["Ti", "1a", 0, 0, 0], ["Mn", "1c", 0.5, 0.5, 0.5], ["Co", "2g", 0, 0.5, 0.2521], ["Ir", "2g", 0, 0.5, 0.7523], ["In", "1b", 0.5, 0.5, 0], ["In", "1d", 0, 0, 0.5]], "relaxed_in": "r²SCAN", "starting_structure": "a calculated one from the Open Quantum Materials Database"}, "values": {"anisotropy_constant_MJ_per_m3": 2.31, "anisotropy_energy_meV_per_magnetic_atom": 0.57, "easy_axis": "c", "direction_is_clear_of_the_k_point_error": true, "anisotropy_field_T": 11, "magnetic_hardness_parameter": 3.13, "bound_on_the_energy_product_kJ_per_m3": 59, "spin_magnetisation_T": 0.54, "orbital_moments_μB": {"spins along c": {"Ti": 0.0, "Mn": 0.037, "Co": 0.028, "Ir": -0.028, "In1": 0.008}, "spins along a": {"Ti": -0.009, "Mn": 0.043, "Co": 0.028, "Ir": -0.015, "In1": 0.002}}}, "ground_state": {"method": "r²SCAN", "program": "dft", "energy_above_hull_meV_per_atom": 76, "magnetic_order": "ferromagnetic"}, "notes_on_the_results": {"notes": ["Spin–orbit coupling is added to the collinear state by second variation. In r²SCAN the spin moments within atomic spheres are Ti −0.43, Mn 3.66, Co 1.44, Ir 0.05, In2 −0.06 μB. The magnetic atoms are taken to be those of Mn and Co.", "The easy axis is c. Spins at right angles to it, along a, cost 0.57 meV per magnetic atom more, so K = 2.31 MJ/m³, to within about 0.08 from the k-points and how they are summed.", "In meV per magnetic atom, the energy along a less that along c is made of +0.55 from spin–orbit coupling in second variation with smearing, +0.02 from removing the smearing and −0.01 from the dipolar fields between the atoms (without a sample's shape). Half the change in each element's spin–orbit energy is Ti −0.01, Mn −0.03, Co +0.08, Ir +0.40, In −0.04. That splits what two elements cause together equally between them, and would add up to the first part if second order were exact.", "Orbital moments are means over a site's atoms, projected on orthogonalised (Löwdin) atomic orbitals, in second variation, and positive where parallel to the atom's spin.", "The dipolar part is summed over the spin density of the run without spin–orbit coupling. It leaves out each atom's field on itself, taking an atom to be all the points that lie nearest to it.", "In its projected form, r²SCAN sees the spin density only along the direction that is being tested, so a tilt of the spins away from that direction has no exchange field. Symmetry lets the spins cant when they lie along some of these directions. The projected form leaves out the energy of that canting, which can exceed the whole anisotropy, and reverse its sign.", "The finest k-mesh has 11,664 points. The directions' energies are summed on it by tetrahedra, which have no smearing but converge more slowly with the k-mesh. The density, the spin and orbital moments and the elements' shares have a Gaussian smearing of 0.1 eV. The PAW data and the cutoff, of 627 eV, are the defaults of the DFT code."]}, "run_times": {"this_property": ["r²SCAN single point (8 atoms, 432 k-points, spin-polarised): 32 s on 4 vCPUs (Intel Xeon).", "NumPy and SciPy, dipolar sum over the spin density: 4 s on 4 vCPUs (Intel Xeon).", "r²SCAN single point with force-theorem magnetic anisotropy, continued from the converged state, 2 runs (8 atoms, 432 k-points, spin-polarised): 5.6 min (3,456-point k-mesh for the non-self-consistent bands) and 13 min (11,664-point k-mesh for the non-self-consistent bands) on 4 vCPUs (Intel Xeon).", "Together these used 77 vCPU-minutes."]}}